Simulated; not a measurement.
{"formula": "C5H12GaN", "space_group": "P2_1/c", "property": "band gap", "method": {"name": "HSE06, without phonons or spin–orbit coupling, but for the values that name the coupling", "program": "dft", "known_error": "In our tests on crystals of molecules or rare-gas atoms, HSE06's gap was 2 to 4.6 eV narrower than our G₀W₀'s and 3.8 narrower than one measured band gap, though 0.3 above one edge of absorption."}, "values": {"band_gap_eV": 6.02, "gap_type": "direct", "valence_top_at": "Γ", "conduction_bottom_at": "Γ", "least_direct_gap_eV": 6.02, "band_gap_with_spin_orbit_eV": 6.02}, "structure": {"cell": {"a": 8.64, "b": 5.932, "c": 12.717, "beta": 93.25}, "sites": [["N", "4e", 0.1028, 0.0243, 0.4192], ["H", "4e", 0.061, 0.6997, 0.3581], ["H", "4e", 0.0927, 0.5919, 0.7622], ["H", "4e", 0.1561, 0.2053, 0.8196], ["H", "4e", 0.1574, 0.6606, 0.5746], ["H", "4e", 0.1701, 0.1434, 0.9559], ["H", "4e", 0.2144, 0.0985, 0.6372], ["H", "4e", 0.3183, 0.6551, 0.2813], ["H", "4e", 0.339, 0.7114, 0.4175], ["H", "4e", 0.3714, 0.0538, 0.2401], ["H", "4e", 0.407, 0.1257, 0.4787], ["H", "4e", 0.431, 0.1682, 0.8814], ["H", "4e", 0.4765, 0.0513, 0.6754], ["Ga", "4e", 0.1246, 0.5817, 0.0691], ["C", "4e", 0.1318, 0.6532, 0.8409], ["C", "4e", 0.1946, 0.2283, 0.3975], ["C", "4e", 0.3024, 0.7152, 0.8408], ["C", "4e", 0.3675, 0.178, 0.3989], ["C", "4e", 0.4004, -0.0078, 0.3203]], "relaxed_in": "r²SCAN+rVV10", "starting_structure": "a measured one from the Crystallography Open Database"}, "ground_state": {"method": "r²SCAN+rVV10", "program": "dft", "energy_above_hull_meV_per_atom": 144, "band_gap_eV": 5.08, "magnetic_order": "none"}, "notes_on_the_results": {"notes": ["Spin–orbit coupling doesn't change the gap in r²SCAN on this structure, and so is taken not to change HSE06's.", "The remaining notes are on the crystal's structure and ground state.", "Its volume ends 6% smaller than in the measured structure from which it began. The calculation leaves out thermal and zero-point expansion."]}, "run_times": {"this_property": ["HSE06 single point with band energies (76 atoms, 12 k-points, bands at 6 k-points): 45 s on 32 vCPUs (Intel Xeon).", "r²SCAN single point, 2 runs (76 atoms): 10 s (18 k-points) and 11 s (60 k-points) on 16 vCPUs.", "r²SCAN single point with band energies, 2 runs (76 atoms, 18 k-points): 7 s (bands at 8 k-points) and 54 s (bands at 88 k-points) on 16 vCPUs.", "r²SCAN+SOC single point with band energies (76 atoms, 18 k-points, with a search for the band edges over many further k-points): 44 s on 16 vCPUs (Intel Xeon).", "Together these used 58 vCPU-minutes.", "Of these, the runs added for a study of the band edges with spin–orbit coupling (methods run: r²SCAN, r²SCAN+SOC) used 34 vCPU-minutes.", "A calculation may also rest on runs that weren't added for it."]}}